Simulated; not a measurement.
{"material": "amorphous SiO₂/largely crystalline HfO₂ with an oxide layer of 50% Eu and 50% Lu, at 10.9×10¹⁴ cations/cm²", "family": "thinner and thicker dipole layers between amorphous silica and largely crystalline hafnia", "design": {"dopant": "Eu", "codopant": "Lu", "share": 50, "cations": 12}, "added_cations_1e14_per_cm2": {"Eu": 5.44, "Lu": 5.44}, "method": "Learned potentials made this structure. NEP89 quenched the two films, and PET-MAD relaxed them, and then, with every mass set to 25 u, melted the middle of the stack at 5000 K, held it at 3200 K for 4.5 ps, cooled it to 1400 K in 9 ps and then to 100 K, and relaxed it. r²SCAN in VASP at 420 eV (PAW, Γ point, dipole correction) then relaxed it for up to 12 steps, towards 0.12 eV/Å. Atoms tagged 0 stayed where the potentials put them, and those tagged 2 moved as one body. A threshold shift is the vacuum step of a blank, which is the same stack with a layer of HfO₂, less this stack's. The learned potential is poor for open 4f shells, so it melted Y in place of Eu, and only the DFT relaxation tells the two apart. There Eu is trivalent, with its 4f electrons held in the core, so their levels are left out of the gap. Our DFT code has no PAW file of Eu, Gd or Yb with 4f in the core, so VASP calculated these cells. The undoped ones are our DFT code's. The blank's layer has as many cations as this one. What HSE06 adds to the blank is taken from a blank with eight. No cell was tested for whether bonds still join the silica to the hafnia.", "check_against_measurements": "At this dose the method failed its check. With La, Al and Y, mean shifts from the blank were 0.37 V off, where predicting no shift gives 0.29, though the three came out in the measured order. From the stack with no layer, which wasn't the check's zero, they were 0.20 V off. The measured values were interpolated or scaled from other doses, and the other elements and quantities are unchecked at this one. No measured shift was compared for Eu. No measured shift was compared for Lu.", "limits": "There is no silicon channel, gate metal or fixed charge, and the layer was put at the interface by hand. The potentials have no explicit long-range electrostatics. PET-MAD's energies favour large dipoles more than r²SCAN's do, so it probably exaggerates differences between layers. The slab's free faces can set its gap. The melt's height is fixed by an assumed volume for each oxide, which the added thickness mostly repeats.", "note": "This is one small glass. Its step scatters from glass to glass by 0.6 to 1.2 V, depending on the layer, so only the mean of many is a prediction. A state's shares are of its weight inside VASP's PAW spheres, and another division would give other shares.", "zero_of_the_shifts": "The blank only adds HfO₂ to HfO₂, which should shift nothing, yet its vacuum step lies 0.41 ± 0.05 V from that of the stack with no layer, for an unknown cause. So the zero of these shifts is unsure by about that much, and those from the blank were mostly more negative than the measured ones.", "threshold_shift_of_all_cells_V": {"mean": -0.545, "standard_error": 0.083, "cells": 128, "mean_from_the_stack_with_no_layer": -0.135}, "r2SCAN": {"vacuum_step_hafnia_less_silica_eV": -1.352, "slab_gap_eV": 4.378, "highest_filled_state_shares": {"Si": 0.0, "O": 0.88, "Hf": 0.02, "Eu": 0.08, "Lu": 0.02}, "lowest_empty_state_shares": {"Si": 0.0, "O": 0.14, "Hf": 0.86, "Eu": 0.0, "Lu": 0.0}, "threshold_shift_V": -0.56, "largest_force_left_eV_per_angstrom": 0.618, "dopants": {"Eu": {"effective_coordination_number": 5.43, "oxygen_bond_angstrom": 2.316, "share_of_its_oxygens_on_Si": 0.52, "share_of_its_oxygens_on_Hf": 0.4}, "Lu": {"effective_coordination_number": 5.33, "oxygen_bond_angstrom": 2.189, "share_of_its_oxygens_on_Si": 0.56, "share_of_its_oxygens_on_Hf": 0.44}}, "Si_O_Si_bridges": 38, "oxygens_on_one_Si": 20, "O_O_bonds": 0}, "structure_from_the_learned_potentials": {"cell_angstrom": [10.5, 10.5, 30.0], "elements": "Si O Si O O O O O O Si O O O O Si Si O Si O Si O O O O Si O Si Si O O Si O O Si Si Si O O O Si O Si O O O Si Si Si Si O O O O O O O O O O O Si Si O O Si O O Si O O O O O O O Hf Hf O O Hf O O O Hf O O Hf O Hf O O Hf O Hf O O Hf Hf O O Hf O O Hf O O O O Hf Hf Hf O O O O O Hf O Hf O O O O O O O O Hf Hf O O O Hf Hf Hf O O O O O O Hf Hf O Eu O Eu O O O Eu O O Eu Lu O Lu O O O O O Lu O O Eu O Eu O O Lu O Lu Lu", "tags": "000101000011010100011110011110011111011001010010000110010001110111100011112121111121212121212111112212112121222211122122222112111221221212221222111111111111111111111111111111", "positions_angstrom": [[9.522, 5.212, 6.228], [1.116, 10.161, 7.439], [8.882, 2.516, 6.222], [4.731, 6.358, 14.575], [2.77, 6.05, 5.396], [8.51, 3.414, 12.361], [8.828, 3.955, 5.445], [6.67, 3.954, 8.794], [2.35, 8.626, 5.514], [1.227, 9.735, 5.849], [1.843, 8.422, 15.429], [9.17, 5.816, 12.056], [7.623, 1.512, 5.954], [4.645, 8.173, 9.972], [9.323, 7.994, 6.168], [3.195, 4.717, 9.018], [2.025, 3.406, 5.134], [4.542, 7.228, 8.679], [2.175, 1.933, 7.184], [5.582, 7.604, 13.929], [9.639, 9.75, 9.729], [0.158, 1.371, 8.964], [2.882, 4.91, 12.657], [5.944, 7.46, 7.86], [6.15, 8.318, 6.48], [3.406, 1.726, 12.012], [10.067, 7.216, 11.874], [9.361, 8.191, 9.239], [2.027, 5.374, 9.987], [8.635, 5.38, 7.596], [1.447, 2.0, 5.727], [5.404, 1.924, 10.52], [7.984, 1.621, 9.884], [8.509, 4.547, 16.259], [9.492, 4.277, 11.476], [1.752, 5.223, 11.585], [1.71, 0.561, 5.006], [3.416, 3.298, 9.727], [6.868, 0.982, 15.063], [3.375, 7.465, 5.964], [9.518, 6.581, 5.386], [1.237, 9.964, 15.498], [7.717, 8.217, 6.06], [4.467, 5.681, 9.172], [3.365, 7.484, 7.59], [2.111, 4.739, 6.11], [1.024, 4.642, 16.18], [8.258, 4.146, 8.571], [6.875, 0.624, 7.121], [3.033, 4.495, 7.405], [9.944, 7.774, 7.674], [1.828, 0.513, 14.414], [0.593, 4.034, 11.761], [5.924, 9.937, 6.573], [8.842, 2.826, 7.819], [10.325, 7.386, 10.285], [4.935, 7.755, 5.509], [0.576, 4.932, 6.608], [10.242, 9.147, 5.48], [2.825, 0.84, 9.504], [9.147, 0.652, 9.095], [6.541, 2.305, 9.396], [5.98, 1.523, 8.113], [7.857, 7.91, 9.73], [3.71, 1.894, 10.436], [9.133, 4.31, 9.912], [1.214, 5.296, 17.637], [1.67, 0.915, 8.336], [10.326, 1.927, 5.85], [8.086, 10.448, 7.966], [1.121, 6.654, 12.268], [2.194, 5.42, 15.338], [6.371, 0.884, 19.263], [6.758, 8.828, 18.871], [1.33, 4.564, 24.989], [1.366, 10.133, 19.495], [8.335, 6.009, 23.459], [3.836, 2.461, 14.992], [4.789, 8.766, 20.615], [10.057, 7.76, 20.873], [3.171, 0.773, 19.244], [1.346, 0.896, 21.235], [6.578, 2.174, 22.983], [10.288, 2.253, 20.82], [1.323, 2.121, 24.927], [8.216, 5.586, 17.48], [3.079, 3.416, 24.566], [1.376, 6.222, 21.334], [6.58, 3.423, 24.57], [0.023, 1.276, 19.055], [4.833, 9.815, 24.986], [3.151, 2.24, 20.771], [10.077, 7.416, 22.968], [3.108, 7.529, 20.836], [8.385, 1.193, 21.092], [8.276, 6.214, 21.293], [8.181, 10.179, 19.486], [4.734, 9.764, 18.751], [6.583, 10.143, 23.173], [8.336, 9.821, 24.984], [6.371, 2.162, 20.865], [3.083, 4.887, 23.174], [3.067, 6.109, 19.364], [6.462, 7.587, 20.832], [10.08, 10.142, 23.162], [4.77, 5.756, 17.175], [3.078, 2.166, 22.978], [8.205, 8.782, 21.037], [4.833, 0.758, 23.464], [10.083, 8.67, 24.552], [1.331, 0.755, 23.451], [10.072, 2.17, 22.972], [2.761, 8.708, 18.941], [4.766, 3.429, 20.842], [6.521, 6.286, 19.27], [8.331, 2.128, 24.935], [4.833, 6.006, 23.462], [7.099, 3.679, 19.75], [3.084, 8.669, 24.556], [6.593, 7.422, 22.977], [3.086, 7.415, 22.973], [3.085, 10.139, 23.165], [4.827, 4.567, 24.994], [10.018, 9.224, 19.305], [1.363, 8.759, 21.038], [1.332, 7.373, 24.921], [4.77, 0.989, 21.408], [1.302, 4.952, 19.686], [8.377, 5.212, 19.504], [8.343, 7.378, 24.934], [6.582, 4.894, 23.18], [2.9, 3.427, 18.953], [8.331, 0.762, 23.457], [1.332, 6.001, 23.455], [6.629, 1.514, 16.984], [4.826, 2.124, 24.94], [1.455, 3.443, 21.089], [4.838, 7.374, 24.932], [8.332, 4.572, 24.991], [10.082, 4.888, 23.17], [4.834, 6.331, 21.372], [6.588, 8.671, 24.562], [10.078, 3.418, 24.562], [1.334, 9.815, 24.976], [2.932, 7.061, 17.291], [9.989, 4.867, 15.611], [2.193, 2.498, 13.697], [6.464, 6.994, 12.659], [1.222, 2.998, 16.136], [1.512, 0.153, 17.04], [5.556, 1.408, 13.287], [10.152, 6.387, 19.458], [7.314, 4.934, 15.218], [8.155, 9.63, 14.139], [4.92, 4.674, 19.086], [9.903, 3.856, 19.679], [10.058, 1.388, 16.933], [5.786, 3.534, 13.406], [8.444, 2.971, 16.703], [9.465, 8.336, 12.816], [10.077, 10.185, 15.414], [6.692, 8.141, 15.042], [6.385, 8.494, 11.082], [4.678, 8.371, 17.334], [5.385, 3.134, 17.302], [4.973, 4.319, 15.387], [4.892, 0.51, 17.121], [3.199, 1.943, 17.2], [8.278, 0.397, 17.563], [6.775, 10.126, 12.51], [7.24, 4.944, 13.114], [4.348, 8.478, 13.367], [6.39, 7.195, 17.202], [2.738, 7.025, 13.859]]}, "structure_after_r2SCAN": {"cell_angstrom": [10.5, 10.5, 30.0], "elements": "Si O Si O O O O O O Si O O O O Si Si O Si O Si O O O O Si O Si Si O O Si O O Si Si Si O O O Si O Si O O O Si Si Si Si O O O O O O O O O O O Si Si O O Si O O Si O O O O O O O Hf Hf O O Hf O O O Hf O O Hf O Hf O O Hf O Hf O O Hf Hf O O Hf O O Hf O O O O Hf Hf Hf O O O O O Hf O Hf O O O O O O O O Hf Hf O O O Hf Hf Hf O O O O O O Hf Hf O Eu O Eu O O O Eu O O Eu Lu O Lu O O O O O Lu O O Eu O Eu O O Lu O Lu Lu", "tags": "000101000011010100011110011110011111011001010010000110010001110111100011112121111121212121212111112212112121222211122122222112111221221212221222111111111111111111111111111111", "positions_angstrom": [[9.522, 5.212, 6.228], [1.116, 10.161, 7.439], [8.882, 2.516, 6.222], [4.63, 6.321, 14.535], [2.77, 6.05, 5.396], [8.741, 3.236, 12.381], [8.828, 3.955, 5.445], [6.67, 3.954, 8.794], [2.35, 8.626, 5.514], [1.227, 9.735, 5.849], [1.783, 8.138, 15.16], [9.208, 5.697, 12.009], [7.623, 1.512, 5.954], [4.592, 8.194, 9.943], [9.323, 7.994, 6.168], [3.211, 4.724, 8.983], [2.025, 3.406, 5.134], [4.542, 7.228, 8.679], [2.175, 1.933, 7.184], [5.573, 7.436, 13.798], [9.647, 9.724, 9.722], [0.164, 1.361, 8.988], [3.098, 5.143, 12.314], [5.944, 7.46, 7.86], [6.15, 8.318, 6.48], [3.318, 1.6, 11.862], [10.043, 7.119, 11.792], [9.345, 8.169, 9.214], [1.959, 5.396, 9.801], [8.635, 5.38, 7.596], [1.447, 2.0, 5.727], [5.387, 1.908, 10.481], [7.985, 1.608, 9.884], [8.472, 4.3, 15.919], [9.612, 4.174, 11.451], [1.819, 5.259, 11.409], [1.71, 0.561, 5.006], [3.394, 3.304, 9.705], [6.804, 0.869, 14.828], [3.375, 7.465, 5.964], [9.518, 6.581, 5.386], [1.217, 9.68, 15.25], [7.717, 8.217, 6.06], [4.487, 5.677, 9.181], [3.365, 7.484, 7.59], [2.111, 4.739, 6.11], [0.952, 4.358, 15.79], [8.258, 4.146, 8.571], [6.875, 0.624, 7.121], [3.033, 4.495, 7.405], [9.944, 7.774, 7.674], [1.875, 0.135, 14.124], [0.742, 3.991, 11.651], [5.924, 9.937, 6.573], [8.842, 2.826, 7.819], [10.292, 7.308, 10.209], [4.935, 7.755, 5.509], [0.576, 4.932, 6.608], [10.242, 9.147, 5.48], [2.876, 0.805, 9.411], [9.142, 0.63, 9.106], [6.549, 2.297, 9.394], [5.98, 1.523, 8.113], [7.839, 7.891, 9.685], [3.711, 1.876, 10.34], [9.118, 4.242, 9.921], [1.153, 4.933, 17.271], [1.67, 0.915, 8.336], [10.326, 1.927, 5.85], [8.086, 10.448, 7.966], [1.1, 6.601, 12.15], [2.152, 5.082, 14.94], [6.334, 0.542, 18.878], [6.725, 8.504, 18.489], [1.274, 4.154, 24.534], [1.324, 9.82, 19.069], [8.279, 5.598, 23.004], [3.726, 2.218, 14.673], [4.756, 8.384, 20.231], [10.021, 7.42, 20.458], [3.146, 0.447, 18.897], [1.276, 0.536, 20.825], [6.522, 1.763, 22.528], [10.24, 1.913, 20.419], [1.267, 1.71, 24.471], [8.212, 5.347, 17.134], [3.022, 3.006, 24.11], [1.312, 5.867, 20.923], [6.524, 3.013, 24.114], [0.035, 0.999, 18.65], [4.777, 9.404, 24.531], [3.095, 1.894, 20.393], [10.02, 7.006, 22.513], [3.048, 7.204, 20.429], [8.342, 0.819, 20.67], [8.23, 5.835, 20.886], [8.132, 9.827, 19.095], [4.702, 9.463, 18.401], [6.527, 9.733, 22.717], [8.28, 9.41, 24.528], [6.321, 1.807, 20.462], [3.027, 4.477, 22.719], [2.979, 5.791, 19.01], [6.43, 7.236, 20.437], [10.023, 9.732, 22.707], [4.757, 5.446, 16.963], [3.022, 1.756, 22.523], [8.162, 8.416, 20.628], [4.777, 0.347, 23.008], [10.027, 8.259, 24.097], [1.274, 0.344, 22.996], [10.015, 1.76, 22.517], [2.739, 8.407, 18.586], [4.717, 3.04, 20.473], [6.511, 5.966, 18.903], [8.275, 1.718, 24.48], [4.777, 5.595, 23.007], [7.057, 3.342, 19.387], [3.028, 8.258, 24.101], [6.537, 7.011, 22.522], [3.03, 7.004, 22.518], [3.029, 9.729, 22.71], [4.771, 4.156, 24.539], [9.972, 8.92, 18.922], [1.315, 8.406, 20.615], [1.276, 6.962, 24.466], [4.731, 0.611, 20.975], [1.256, 4.584, 19.308], [8.34, 4.863, 19.114], [8.286, 6.967, 24.479], [6.526, 4.483, 22.725], [2.821, 3.142, 18.652], [8.274, 0.351, 23.002], [1.276, 5.59, 23.0], [6.57, 1.301, 16.748], [4.77, 1.713, 24.484], [1.387, 3.086, 20.717], [4.782, 6.963, 24.477], [8.276, 4.161, 24.535], [10.025, 4.477, 22.714], [4.787, 5.928, 20.908], [6.532, 8.26, 24.107], [10.022, 3.007, 24.106], [1.278, 9.404, 24.521], [2.899, 6.751, 16.914], [9.929, 4.637, 15.227], [1.925, 2.187, 13.502], [6.472, 6.758, 12.577], [1.07, 2.693, 15.717], [1.483, -0.158, 16.775], [5.412, 1.207, 13.052], [10.104, 6.053, 19.063], [7.251, 4.711, 14.918], [8.122, 9.534, 14.027], [4.847, 4.459, 18.887], [9.845, 3.525, 19.324], [10.007, 1.136, 16.619], [5.738, 3.374, 13.077], [8.44, 2.743, 16.414], [9.441, 8.248, 12.702], [10.088, 10.002, 15.155], [6.674, 7.971, 14.895], [6.334, 8.329, 11.048], [4.668, 8.084, 17.002], [5.308, 2.859, 17.018], [4.862, 4.107, 15.08], [4.886, 0.216, 16.79], [3.148, 1.661, 16.885], [8.257, 0.142, 17.217], [6.758, 9.968, 12.302], [7.221, 4.692, 12.852], [4.429, 8.331, 13.076], [6.349, 6.893, 16.899], [2.79, 6.939, 13.564]]}, "run_times": ["melt and quench of 2 cells with the learned potential PET-MAD, 64 runs (174 atoms): 2,977 to 5,186 s each on 4 vCPUs (AMD EPYC, Intel Xeon).", "r²SCAN relaxation in VASP, 128 runs (174 atoms): 2,202 to 7,858 s each on 16 vCPUs (AMD EPYC, Intel Xeon).", "HSE06 single point in VASP, 4 runs (174 atoms): 1,638 to 2,605 s each on 16 vCPUs (AMD EPYC, Intel Xeon)."]}